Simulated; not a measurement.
{"formula": "V4Co2Ir3", "space_group": "C2/m", "property": "relaxed structure and formation energy", "method": {"name": "r²SCAN", "program": "dft", "known_error": "On magnetic metals in our tests, it missed measured formation enthalpies by 0.08 eV per atom and volumes by 2% on average. Its competing phases and elements may have used any of our builds. Put on one zero, their energies agreed within 0.13 meV per atom in nine of ten, but about one magnetic run in fifty ended in another state."}, "notes": ["A learned potential took the relaxation's first steps, and DFT finished it. No distortion of lower symmetry was looked for, except any that an order of spins or orbitals brings, so the crystal may be unstable against one.", "The values with spin–orbit coupling rest on a further run, with no atom moved and the spins started along c. All the others leave it out.", "The hull is built from a list of measured and predicted phases of these elements, in the same method. Most of those were relaxed by a learned potential and then loosely by DFT, which in a few left the potential's cell as it was.", "In our tests the cohesive energies of 22 transition metals missed by 0.4 eV per atom on average, and a compound carries its elements' errors in proportion.", "The states at the Fermi level are averaged over about 0.1 eV.", "A label such as V1 counts that element's sites, in the structure's order.", "The formation energy is relative to bcc V, ferromagnetic fcc Co (lower in r²SCAN than its usual form) and fcc Ir.", "Our list of phases has no other structure of this formula, so none was compared.", "r²SCAN puts the magnetic metals Cr, Fe and Co too low in energy beside many of their compounds, so one that has been made can seem unstable, most of all where that element is among its competing phases. In our tests, the formation energies of CoSb, Co₂P, Zr₂Co, HfCo₂, FeGe, FeSi and Cr₃Si lay about 0.1 to 0.2 eV per atom above measured ones, but those of Pt's alloys with Cr or Fe (CrPt₃, FePt, FePt₃ and Fe₃Pt) lay about as far below.", "r²SCAN can give a metal moments that are too large, or that the real one lacks, and can choose the wrong order."], "structure": {"cell": {"a": 8.303, "b": 3.75, "c": 7.812, "beta": 106.14}, "sites": [["V", "4i", 0.0133, 0, 0.3347], ["V", "4i", 0.3331, 0, 0.1101], ["Co", "4i", 0.3357, 0, 0.7763], ["Ir", "2a", 0, 0, 0], ["Ir", "4i", 0.3329, 0, 0.4364]], "relaxed_in": "r²SCAN", "before_relaxation": {"source": "a calculated one from the Alexandria database", "space_group": "C2/m", "cell": {"a": 8.395, "b": 3.738, "c": 7.877, "beta": 107.04}, "sites": [["V", "4i", 0.0114, 0, 0.3315], ["V", "4i", 0.3322, 0, 0.1064], ["Co", "4i", 0.3378, 0, 0.7759], ["Ir", "2a", 0, 0, 0], ["Ir", "4i", 0.3329, 0, 0.4357]]}}, "values": {"formation_energy_eV_per_atom": -0.321, "energy_above_hull_meV_per_atom": 140, "cohesive_energy_eV_per_atom": 5.82, "band_gap_eV": 0.0, "states_at_fermi_level_per_eV_per_atom": 0.81, "unenhanced_sommerfeld_coefficient_mJ_per_K2_per_mol_of_atoms": 1.9, "density_g_per_cm3": 12.77, "volume_Å3_per_atom": 12.98, "magnetic_order": "antiferromagnetic", "kind_of_order_is_decided_in_this_method": true, "net_moment_μB_per_formula_unit": 0.0, "formation_energy_with_spin_orbit_eV_per_atom": -0.326, "band_gap_with_spin_orbit_eV": 0.0, "states_at_fermi_level_with_spin_orbit_per_eV_per_atom": 0.82, "dimensions_of_bonding": 3, "is_polar": false, "nearest_neighbours_Å": {"V–Co": 2.54, "V–Ir": 2.55}, "neighbours": {"V1": "3 Co (2 at 2.54 and 1 at 2.78 Å), 6 Ir (1 at 2.55, 1 at 2.59 and 4 at 2.66 Å) and 3 V (1 at 2.65 and 2 at 2.71 Å) [cuboctahedron]", "V2": "4 Ir (1 at 2.55, 2 at 2.61 and 1 at 2.66 Å), 4 Co (1 at 2.61 and 3 at 2.64 Å) and 4 V (2 at 2.66 and 2 at 2.71 Å) [cuboctahedron]", "Co": "7 V at 2.54 to 2.78 Å and 5 Ir (2 at 2.64, 1 at 2.65 and 2 at 2.67 Å) [cuboctahedron]", "Ir1": "8 V (2 at 2.59, 4 at 2.61 and 2 at 2.66 Å) and 4 Co at 2.67 Å [cuboctahedron]", "Ir2": "6 V (2 at 2.55 and 4 at 2.66 Å), 3 Co (2 at 2.64 and 1 at 2.65 Å) and 3 Ir (1 at 2.67 and 2 at 2.68 Å) [cuboctahedron]"}, "shortest_distances_of_other_pairs_Å": {"Co–Co": 3.75}, "lowest_mixture_of_other_formulas": [{"formula": "VIr", "space_group": "Cmmm", "share_of_atoms": 0.556, "formation_energy_eV_per_atom": -0.605, "structure_is_from": "the Materials Project"}, {"formula": "V3Ir", "space_group": "Pm-3n", "share_of_atoms": 0.222, "formation_energy_eV_per_atom": -0.563, "structure_is_from": "the Materials Project"}, {"formula": "Co", "share_of_atoms": 0.222}], "energy_above_that_mixture_meV_per_atom": 140}, "run_times": {"relaxation_and_ground_state": ["The learned potential PET-OMat, first guess at the structure, which DFT may not use (9 atoms): 10 s on 4 vCPUs (AMD EPYC).", "r²SCAN single point (9 atoms, 72 k-points, spin-polarised): 2.1 min on 4 vCPUs (Intel Xeon).", "r²SCAN single point (9 atoms, 288 k-points, spin-polarised, light settings): 31 s on 16 vCPUs (Intel Xeon).", "r²SCAN relaxation, 3 runs (spin-polarised): from 24 s (9 atoms, 320 k-points, 6 steps) to 3.0 min (18 atoms, 480 k-points, 5 steps) on 16 vCPUs, summing to 4.5 min.", "r²SCAN single point (9 atoms, 288 k-points, light settings): 9 s on 4 vCPUs (AMD EPYC).", "r²SCAN single point, 18 runs (spin-polarised): from 6 s (9 atoms, 288 k-points, light settings) to 52 s (18 atoms, 480 k-points) on 16 vCPUs, summing to 7.5 min.", "r²SCAN single point with band energies (18 atoms, 480 k-points, bands at 294 k-points, spin-polarised): 90 s on 16 vCPUs (AMD EPYC).", "r²SCAN single point with density of states (18 atoms, 120 k-points, 960-point k-mesh for the density of states, spin-polarised): 43 s on 16 vCPUs (AMD EPYC).", "r²SCAN+SOC single point with density of states (18 atoms, 120 k-points, 960-point k-mesh for the density of states): 2.2 min on 16 vCPUs (AMD EPYC).", "Together these used 4.7 vCPU-hours."]}}